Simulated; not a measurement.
{"formula": "Sr3Ir2Ga2", "space_group": "Pbcm", "property": "Mössbauer parameters", "of": {"nucleus": "193Ir"}, "method": {"name": "r²SCAN", "program": "dft", "known_error": "These runs use's own PAW data, which differ from the ground state's."}, "notes": ["Spin–orbit coupling is left out, which can move the gradients at and beside Ir. In our tests it moved some heavy elements' by next to nothing, and Bi's in Bi₂Se₃ by over half.", "Where the asymmetry is near 1, the signs and Vzz's axis say little."], "structure": {"cell": {"a": 6.105, "b": 8.105, "c": 14.032}, "sites": [["Sr", "4d", 0.1339, 0.2344, 0.25], ["Sr", "8e", 0.3602, 0.6064, 0.5974], ["Ir", "8e", 0.1366, 0.5236, 0.0915], ["Ga", "4c", 0.0834, 0.25, 0], ["Ga", "4d", 0.3166, 0.5816, 0.25]], "relaxed_in": "r²SCAN", "starting_structure": "a calculated one from the Alexandria database"}, "values": {"sites": {"Ir": {"isomer_shift_mm_per_s": 0.95, "quadrupole_splitting_mm_per_s": -4.42, "Vzz_1e21_V_per_m2": -25.6, "asymmetry": 0.87, "Vzz_axis": "towards a neighbouring Ga"}}}, "ground_state": {"method": "r²SCAN", "program": "dft", "energy_above_hull_meV_per_atom": 26, "magnetic_order": "none"}, "notes_on_the_results": {"notes": ["The parameters are for atoms at rest. Velocities are for the γ ray of 73 keV. The splitting has the sign of eQVzz, for the ground level's tabulated quadrupole moment Q of +751 mb (Stone, IAEA, INDC(NDS)-0833, 2021).", "By Löwdin's projections in the DFT code, Ir's d orbitals hold 8.21 electrons, and dxy + dx²−y² − (dxz + dyz)/2 − dz² is +0.16, with z along the axis of Vzz. These counts move charge from anions to cations, so they compare only between sites with like neighbours, and to about 0.03 electron. A positive imbalance makes Vzz more positive, but uneven p orbitals, which aren't counted, often outweigh it.", "The isomer shift is against Ir metal, from the density at the nucleus by a straight line that is fitted to the measured shifts of 7 sites. So few sites make the known error itself unsure, and five of them are complex ions, which we calculated in salts of our own choice."]}, "run_times": {"this_property": ["r²SCAN single point with electric field gradients (28 atoms, 150 k-points): 88 s on 4 vCPUs (Intel Xeon).", "r²SCAN single point with electric field gradients on a coarser k-mesh as a check (28 atoms, 105 k-points): 1.8 min on 4 vCPUs (Intel Xeon).", "r²SCAN single point (28 atoms, 126 k-points): 67 s on 16 vCPUs (Intel Xeon).", "Together these used 31 vCPU-minutes."]}}